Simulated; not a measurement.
{"formula": "Y3Ni13B2", "space_group": "P6/mmm", "property": "pair of antisites", "of": {"defect": "B and Ni on each other's sites", "charge": 0}, "method": {"name": "r²SCAN supercell, relaxed in a fixed cell", "program": "dft", "known_error": "It wasn't checked against measurement; in our tests larger cells changed it by up to 0.52 eV, and may change it by more where the two atoms aren't neighbours or leave their sites."}, "notes": ["Two nearby atoms of unlike elements, from among B, Ni and Y, were exchanged in an antiferromagnetic supercell of 108 atoms that repeats every 8.5 Å, and all atoms were relaxed in the fixed cell.", "An element's sites are numbered in the order in which the structure lists them."], "caution": "The crystal's structure or ground state is in some doubt; see the notes after the results.", "structure": {"cell": {"a": 4.911, "c": 10.795}, "sites": [["Y", "1a", 0, 0, 0], ["Y", "2e", 0, 0, 0.3272], ["Ni", "3g", 0.5, 0, 0.5], ["Ni", "4h", "1/3", "2/3", 0.3198], ["Ni", "6i", 0.5, 0, 0.1338], ["B", "2c", "1/3", "2/3", 0]], "relaxed_in": "r²SCAN", "starting_structure": "a calculated one from the Materials Project"}, "values": {"energy_to_exchange_two_nearby_atoms_eV": 1.79}, "ground_state": {"method": "r²SCAN", "program": "dft", "energy_above_hull_meV_per_atom": 2, "magnetic_order": "antiferromagnetic", "kind_of_order_is_decided_in_this_method": false}, "notes_on_the_results": {"notes": ["The cheapest pair that stays exchanged is B–Ni3 (2.02 Å), whose exchange takes 1.79 eV.", "The mean distance to the atoms that were nearest to each site goes from 2.02 to 2.30 Å with Ni on B's site (1 B and 5 Ni, which end at 1.93 to 2.55 Å) and from 2.02 to 1.91 Å with B on Ni3's site (1 Ni and 1 B). Those atoms are each site's nearest before the swap, and needn't be so afterwards. The distances that shorten by 0.4 Å or more, to under 3.6 Å, are 1 B–Ni from 2.46 to 1.95 Å, 1 B–Ni from 2.84 to 2.07 Å, 1 Ni–Ni from 3.45 to 2.89 Å and 2 Ni–Ni from 4.02 to 3.36 Å. One Ni atom moves by 0.7 Å.", "It has a net moment of 0.69 μB.", "A learned potential (PET-OMat) gave DFT its first guesses, and found no other low minimum by pushing the atoms around this pair, leaving aside any in which it goes back. Also relaxed: B–Ni2 (3.45 Å), 0.19 eV higher; B–Ni1 (5.58 Å), 0.75 eV higher; Ni1–Y2 (4.64 Å), 2.39 eV higher; Ni2–Y2 (4.75 Å), 2.74 eV higher. Part of that comparison is only on the relaxation's coarser k-points. Ni2–Y2 (2.84 Å), Ni1–Y2 (3.08 Å), Ni3–Y2 (3.22 Å), B–Y1 (2.84 Å) and another B–Y1 (2.84 Å) don't count, since on relaxing one of the two atoms goes back to its own site. Further pairs were relaxed only with that potential, which puts Ni2–Y1 (4.47 Å), Ni1–Y1 (5.93 Å), Ni3–Y1 (2.85 Å) and 2 more higher, though it can misrank them.", "The remaining notes are on the crystal's structure and ground state.", "The magnetic order is undecided, since the lowest states are too close to rank with confidence. DFT often gives a metal weak moments that the real one lacks, so this one's may not be real."]}, "run_times": {"this_property": ["The learned potential PET-OMat, relaxations of a supercell with an antisite pair, 2 runs (108 atoms): 63 s (4 defect positions) and 2.0 min (11 defect positions) on 16 vCPUs.", "r²SCAN relaxation in a fixed cell, 12 runs (108 atoms, 32 k-points, spin-polarised): from 5.2 min (5 steps) to 48 min (18 steps) on 16 vCPUs, summing to 4.4 h.", "r²SCAN single point, 17 runs (spin-polarised): from 60 s (36 atoms, 96 k-points) to 16 min (108 atoms, 147 k-points) on 16 vCPUs (Intel Xeon), summing to 2.6 h.", "r²SCAN single point (108 atoms, 147 k-points, spin-polarised): 19 min on 32 vCPUs (Intel Xeon).", "Together these used 122 vCPU-hours.", "Its runs, timed or not, include those on the perfect crystal."]}}